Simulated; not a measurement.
{"formula": "RhAu5Zn6", "space_group": "Immm", "property": "Mössbauer parameters", "of": {"nucleus": "197Au"}, "method": {"name": "r²SCAN", "program": "dft", "known_error": "Those of linear gold(I) were 11 to 38% too small, and those of square-planar gold(III) up to 1.9 mm/s off, most of all where the measured one is near zero."}, "notes": ["Spin–orbit coupling is left out, which can move the gradients at and beside Au. In our tests it moved some heavy elements' by next to nothing, and Bi's in Bi₂Se₃ by over half."], "caution": "Some of these results are doubtful; see the notes after them.", "values": {"sites": {"Au1": {"isomer_shift_mm_per_s": null, "quadrupole_splitting_mm_per_s": -1.79, "Vzz_1e21_V_per_m2": -16.9, "asymmetry": 0.01, "Vzz_axis": "along b"}, "Au2": {"isomer_shift_mm_per_s": null, "quadrupole_splitting_mm_per_s": 0.34, "Vzz_1e21_V_per_m2": 2.91, "asymmetry": 0.79, "Vzz_axis": "along c"}, "Au3": {"isomer_shift_mm_per_s": null, "quadrupole_splitting_mm_per_s": 0.31, "Vzz_1e21_V_per_m2": 2.89, "asymmetry": 0.38, "Vzz_axis": "along b"}}}, "structure": {"cell": {"a": 4.464, "b": 6.068, "c": 13.473}, "sites": [["Rh", "2a", 0, 0, 0], ["Au", "2d", 0.5, 0, 0.5], ["Au", "4i", 0, 0, 0.3312], ["Au", "4j", 0.5, 0, 0.1689], ["Zn", "4h", 0, 0.2627, 0.5], ["Zn", "8l", 0, 0.244, 0.1608]], "relaxed_in": "r²SCAN", "starting_structure": "a calculated one from the Alexandria database"}, "ground_state": {"method": "r²SCAN", "program": "dft", "energy_above_hull_meV_per_atom": 29, "magnetic_order": "none"}, "notes_on_the_results": {"notes": ["The parameters are for atoms at rest. Velocities are for the γ ray of 77.3 keV. The splitting has the sign of eQVzz, for the ground level's tabulated quadrupole moment Q of +547 mb (Stone, IAEA, INDC(NDS)-0833, 2021). A site's number counts its element's sites in the structure's order.", "At Au1 the isomer shift comes out as +1.91 mm/s.", "At Au2 the isomer shift comes out as +2.37 mm/s.", "At Au2, a coarser mesh of k-points changes the quadrupole splitting by 0.07 mm/s.", "At Au3 the isomer shift comes out as +1.78 mm/s.", "At Au3, a coarser mesh of k-points changes the quadrupole splitting by 0.04 mm/s.", "By Löwdin's projections in the DFT code, Au1's d orbitals hold 9.77 electrons, and dxy + dx²−y² − (dxz + dyz)/2 − dz² is +0.02, with z along the axis of Vzz; Au2's d orbitals hold 9.79 electrons, and dxy + dx²−y² − (dxz + dyz)/2 − dz² is 0.00, with z along the axis of Vzz; Au3's d orbitals hold 9.78 electrons, and dxy + dx²−y² − (dxz + dyz)/2 − dz² is 0.00, with z along the axis of Vzz. These counts move charge from anions to cations, so they compare only between sites with like neighbours, and to about 0.03 electron. A positive imbalance makes Vzz more positive, but uneven p orbitals, which aren't counted, often outweigh it.", "The isomer shift is against a source in Pt, from the density at the nucleus by a straight line that is fitted to the measured shifts of 12 sites. It misses those by nearly a fifth of their range, so the shift isn't given as a value."]}, "run_times": {"this_property": ["r²SCAN single point with electric field gradients (12 atoms, 1,125 k-points): 2.3 min on 4 vCPUs (Intel Xeon).", "r²SCAN single point with electric field gradients on a coarser k-mesh as a check (12 atoms, 480 k-points): 73 s on 4 vCPUs (Intel Xeon).", "r²SCAN single point (12 atoms, 480 k-points): 47 s on 4 vCPUs (AMD EPYC).", "Together these used 17 vCPU-minutes."]}}